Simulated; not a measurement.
{"formula": "V3MnGa2C2", "space_group": "P3m1", "property": "magnetic ground state among collinear orders", "method": {"name": "r²SCAN", "program": "dft", "known_error": "On metals of V to Ni other than oxides and halides in our tests, it told rightly whether a magnet has a net moment or is an antiferromagnet in 82 of 96, made strong magnets' net moments 14% too large on average, and gave moments to 13 of 22 that have no magnetic order. Its competing phases and elements may have used any of our builds. Put on one zero, their energies agreed within 0.13 meV per atom in nine of ten, but about one magnetic run in fifty ended in another state."}, "notes": ["The moments are spins alone, and a site's is that within a sphere whose radius is about 0.4 of its atom's shortest bond.", "A label such as V1 counts that element's sites, in the structure's order.", "Moments that are too large can reverse the polarisation's sign, as they do in iron.", "In our tests r²SCAN made most magnetic metals' net moments too large, a few by over half. A weak moment can be several times too large, and even a large one may not be real."], "caution": "Some of these results are doubtful; see the notes after them.", "structure": {"cell": {"a": 2.919, "c": 12.719}, "sites": [["V", "1a", 0, 0, 0], ["V", "1a", 0, 0, 0.3302], ["V", "1b", "1/3", "2/3", 0.5031], ["Mn", "1b", "1/3", "2/3", 0.8297], ["Ga", "1a", 0, 0, 0.6671], ["Ga", "1b", "1/3", "2/3", 0.1649], ["C", "1c", "2/3", "1/3", 0.4167], ["C", "1c", "2/3", "1/3", 0.9146]], "relaxed_in": "r²SCAN", "starting_structure": "a calculated one from the Open Quantum Materials Database"}, "values": {"magnetic_order": "ferromagnetic", "kind_of_order_is_decided_in_this_method": false, "net_moment_μB_per_formula_unit": 2.86, "magnetisation_T": 0.35, "site_moments_μB": {"V1": 0.18, "V3": 0.05, "Mn": 2.58, "Ga1": -0.05, "C2": -0.13}, "spin_polarisation_at_fermi_level_percent": -24, "list_of_orders": [{"order": "spins opposed in none of the Mn–Mn pairs at 2.92 Å and all at 12.72 Å", "energy_meV_per_magnetic_atom": -0.3}, {"order": "parallel spins", "energy_meV_per_magnetic_atom": 0}, {"order": "spins opposed in none of the Mn–Mn pairs at 2.92 Å and half at 12.72 Å", "energy_meV_per_magnetic_atom": 1.1}, {"order": "spins opposed in 1/3 of the Mn–Mn pairs at 2.92 Å and none at 12.72 Å", "energy_meV_per_magnetic_atom": 130}]}, "ground_state": {"method": "r²SCAN", "program": "dft", "energy_above_hull_meV_per_atom": 33}, "notes_on_the_results": {"notes": ["By their coarse meshes of k-points, the list's energies can be several meV off.", "The polarisation is averaged over about 0.1 eV, and is negative since it favours the minority spin.", "The magnetic order is undecided, since the lowest states are too close to rank with confidence. One of them has opposed spins and no net moment, and the values are for another.", "No state is clearly lower than this one, of those found from 11 collinear starts. The list's distances and energies, per Mn, are from rougher runs with fewer k-points, on the structure relaxed from parallel spins. With the full k-points, and relaxed only where that promised a gain, the best other state lies 0.3 meV per Mn lower. That is so slight that parallel spins are shown by convention. The list leaves out further states, from +184 up."]}}